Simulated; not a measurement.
{"formula": "Ta3Mo2Ir", "space_group": "Cmmm", "property": "optical response and colour of a metal", "method": {"name": "r²SCAN", "program": "dft", "known_error": "In our tests on 21 metals, its reflectance near 633 nm missed the measured one by 4 percentage points in the median, but by 19 to 28 in copper, TiN and AuAl₂, and in an earlier test by 38 in VN."}, "notes": ["The spectrum is that of independent particles, without local fields or spin–orbit coupling. The free electrons' damping isn't calculated, but taken as 0.1 eV. The transitions between bands are smeared by 0.1 eV, and their lifetimes, which would smooth peaks and dips, are left out.", "A reflectance is a flat surface's at normal incidence, and the colour is that of its mirror reflection in daylight. They and ε are means over polarisations. The film is free-standing and has that mean ε, and the sunlight is AM1.5G. The sphere is far smaller than the wavelength, and a value for a range is a mean over photon energy.", "The lowest plasmon is taken as the first energy at which ε₁ rises through zero with an ε₂ under 2, or under 5 if that zero is sharp. The strongest peak of energy loss can lie far higher. Over 8 eV ε₁ often grazes zero, so the plasmon can be many eV wide, and another zero could have counted. Its energy hasn't been tested against measurement."], "values": {"unscreened_plasma_energy_of_free_electrons_eV": 4.55, "least_unscreened_plasma_energy_over_polarisations_eV": 4.27, "polarisation_of_plasmon_and_onset": "along c", "lowest_plasmon_eV": 16.15, "interband_onset_eV": null, "reflectance_percent": {"450 nm": 58, "550 nm": 64, "633 nm": 62, "650 nm": 62}, "permittivity_at_633_nm": {"ε1": 5.9, "ε2": 39}, "interband_ε2": {"0.5 eV": 55, "0.75 eV": 40, "1 eV": 41, "1.25 eV": 40, "1.5 eV": 37, "2 eV": 39, "3 eV": 18, "5 eV": 15}, "colour_CIELAB": {"L*": 84, "a*": -3, "b*": 4, "C*": 5}, "sunlight_absorbed_by_an_opaque_piece_percent": 38, "daylight_through_a_10_nm_film_percent": 11, "width_of_hyperbolic_range_eV": 0.0, "absorption_of_a_small_sphere_in_water_um2_per_um3": {"400 to 700 nm": 9.9, "700 to 1350 nm": 3.2}, "mean_interband_ε2_from_800_to_2500_nm": 41}, "structure": {"cell": {"a": 4.512, "b": 13.505, "c": 3.232}, "sites": [["Ta", "2a", 0, 0, 0], ["Ta", "4i", 0, 0.3311, 0], ["Mo", "4j", 0, 0.1639, 0.5], ["Ir", "2c", 0.5, 0, 0.5]], "relaxed_in": "r²SCAN", "starting_structure": "a guess, made by putting other elements into another crystal's structure, and relaxing or resizing it with learned potentials"}, "ground_state": {"method": "r²SCAN", "program": "dft", "energy_above_hull_meV_per_atom": 0, "magnetic_order": "none"}, "notes_on_the_results": {"notes": ["The free electrons' plasma energy is 4.55 eV (4.5 along a, 4.3 along b and 4.8 along c). The plasmon is given for light polarised along c, where the crystal conducts best. That polarisation's ε₁ first rises through zero at 0.79 eV, but with an ε₂ of 48 that is too damped to count as a plasmon. The lowest zero that is sharp, or has little loss, is the plasmon at 16.15 eV.", "For light polarised along c, the ε₂ of the transitions between bands is already over 1 at 0.3 eV, the lowest energy that is looked at, so no onset is given. A clear window, in which it stays under 1 just above the plasmon, is looked for only where the plasmon lies under 5 eV.", "At 633 nm, depending on the polarisation, it reflects 63% along a, 64% along b and 60% along c, a contrast of 4 points.", "The absorption of a small sphere of it in water has no strong, clear peak between 0.5 and 5 eV, but rises to 35 μm² per μm³ by 5 eV. The sphere's plasmon needs ε₁ near −3.5 and a small ε₂.", "From 2.93 eV to 3.52 eV, ε₁ is negative for one polarisation and positive for another, and that is the widest of several such stretches. But to count as hyperbolic it has to be larger in size than ε₂ in both, and no such range is 0.05 eV wide. Within that stretch it comes nearest at 3.21 eV, where ε is 2.3 + 16i along a, 2.0 + 18i along b and −2.5 + 18i along c."]}, "run_times": {"this_property": ["r²SCAN single point with independent-particle optics (6 atoms, 660 k-points, 60 empty bands): 17 min on 4 vCPUs (AMD EPYC)."]}}